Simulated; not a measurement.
{"formula": "Au2Zn2Al", "space_group": "Cmc2_1", "property": "Bader charges", "method": {"name": "r²SCAN, with Bader's analysis of the density", "program": "our DFT code", "known_error": "In our tests on over 100 crystals, our DFT code's and VASP's mean charges of an element differed by 0.01 e in the median, and by about 0.3 e at most, in perchlorates, where our DFT code's match a calculation with all the electrons."}, "notes": ["Sites are numbered by element in the order of the structure's list, and are given only where an element's atoms differ by 0.05 e or more.", "A Bader charge is not an oxidation state: in a salt it's usually smaller, and in an alloy it also counts how the atoms share the space.", "Our own script averages the atoms' charges, and gives any maximum of the density on a bond between two like atoms of a non-metal or metalloid to those atoms.", "Electrons between the atoms, as in an electride, count as an atom's unless the density has a maximum there.", "The values leave out spin–orbit coupling."], "caution": "The crystal's structure or ground state is in some doubt; see the notes after the results.", "values": {"mean_charges_e": {"Au": -1.36, "Zn": 0.42, "Al": 1.87}, "charges_of_unlike_sites_e": {"Au1": -1.26, "Au2": -1.46}, "mean_basin_volumes_Å3": {"Au": 24.4, "Zn": 12.9, "Al": 7.3}}, "structure": {"cell": {"a": 4.306, "b": 13.777, "c": 5.515}, "sites": [["Au", "4a", 0, 0.0471, 0], ["Au", "4a", 0, 0.2716, 0.0356], ["Zn", "4a", 0, 0.3379, 0.5548], ["Zn", "4a", 0, 0.4556, 0.1735], ["Al", "4a", 0, 0.1392, 0.4134]], "relaxed_in": "r²SCAN", "starting_structure": "a calculated one from the Alexandria database"}, "ground_state": {"method": "r²SCAN", "program": "our DFT code", "energy_above_hull_meV_per_atom": 46, "magnetic_order": "none"}, "notes_on_the_results": {"notes": ["The remaining notes are on the crystal's structure and ground state.", "The crystal lies 46 meV per atom above another structure of this formula, one from our own calculations in space group P2_1/m."]}, "run_times": {"this_property": ["Our DFT code, r²SCAN single point with Bader charges (10 atoms, 576 k-points): 56 s on 4 vCPUs (AMD EPYC)."]}}